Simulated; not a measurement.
{"formula": "Sc4RuAu3", "space_group": "P4/mmm", "property": "Mössbauer parameters", "of": {"nucleus": "197Au"}, "method": {"name": "r²SCAN", "program": "dft", "known_error": "Those of linear gold(I) were 11 to 38% too small, and those of square-planar gold(III) up to 1.9 mm/s off, most of all where the measured one is near zero."}, "notes": ["Spin–orbit coupling is left out, which can move the gradients at and beside Au. In our tests it moved some heavy elements' by next to nothing, and Bi's in Bi₂Se₃ by over half.", "The line was fitted to shifts from −1.47 to +2.45 mm/s, so one outside that range may be further off."], "values": {"sites": {"Au1": {"isomer_shift_mm_per_s": null, "quadrupole_splitting_mm_per_s": 0.27, "Vzz_1e21_V_per_m2": 2.58, "asymmetry": 0, "Vzz_axis": "along c"}, "Au2": {"isomer_shift_mm_per_s": null, "quadrupole_splitting_mm_per_s": -0.9, "Vzz_1e21_V_per_m2": -8.52, "asymmetry": 0, "Vzz_axis": "along c"}}}, "structure": {"cell": {"a": 3.316, "c": 13.493}, "sites": [["Sc", "2g", 0, 0, 0.1124], ["Sc", "2g", 0, 0, 0.3707], ["Ru", "1c", 0.5, 0.5, 0], ["Au", "1d", 0.5, 0.5, 0.5], ["Au", "2h", 0.5, 0.5, 0.2432]], "relaxed_in": "r²SCAN", "starting_structure": "a calculated one from the Alexandria database"}, "ground_state": {"method": "r²SCAN", "program": "dft", "energy_above_hull_meV_per_atom": 8, "magnetic_order": "none"}, "notes_on_the_results": {"notes": ["The parameters are for atoms at rest. Velocities are for the γ ray of 77.3 keV. The splitting has the sign of eQVzz, for the ground level's tabulated quadrupole moment Q of +547 mb (Stone, IAEA, INDC(NDS)-0833, 2021). A site's number counts its element's sites in the structure's order.", "At Au1 the isomer shift comes out as +5.78 mm/s.", "At Au2 the isomer shift comes out as +5.76 mm/s.", "By Löwdin's projections in the DFT code, Au1's d orbitals hold 9.61 electrons, and dxy + dx²−y² − (dxz + dyz)/2 − dz² is 0.00, with z along the axis of Vzz; Au2's d orbitals hold 9.60 electrons, and dxy + dx²−y² − (dxz + dyz)/2 − dz² is +0.02, with z along the axis of Vzz. These counts move charge from anions to cations, so they compare only between sites with like neighbours, and to about 0.03 electron. A positive imbalance makes Vzz more positive, but uneven p orbitals, which aren't counted, often outweigh it.", "The isomer shift is against a source in Pt, from the density at the nucleus by a straight line that is fitted to the measured shifts of 12 sites. It misses those by nearly a fifth of their range, so the shift isn't given as a value."]}, "run_times": {"this_property": ["r²SCAN single point with electric field gradients (8 atoms, 2,592 k-points): 91 s on 4 vCPUs (Intel Xeon).", "r²SCAN single point with electric field gradients on a coarser k-mesh as a check (8 atoms, 1,350 k-points): 89 s on 4 vCPUs (Intel Xeon).", "r²SCAN single point (8 atoms, 576 k-points): 25 s on 4 vCPUs (AMD EPYC).", "Together these used 14 vCPU-minutes."]}}